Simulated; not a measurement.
{"formula": "BaFe2Nb2O9", "space_group": "Fmm2", "property": "phonon spectrum", "method": {"name": "harmonic phonons by finite displacements in r²SCAN+U", "program": "Our DFT code for the forces and phonopy 4.13 for the dynamical matrices, with our own scripts for the force constants, their interpolation and the sums", "known_error": "In our tests of r²SCAN, 11 of 136 crystals with a measured structure had an imaginary mode, and in 7 crystals whose lowest mode was at 20i to 73i cm⁻¹, VASP's lay within 9 cm⁻¹ of it. Those tests had phonopy's usual interpolation, and not this one, which hasn't been tested against measurement. It's least sure for the softest sound waves, which it can make too stiff or too soft, above all in layers, chains or molecules."}, "notes": ["The force constants are from frozen waves at 5 distinct wavevectors, on a superlattice that is at least 7 Å across.", "The LO–TO splitting is from Born charges and ε∞ found by perturbation theory in our DFT code with PBEsol+U, on the crystal as relaxed in PBEsol+U, with a U of 3.5 eV on Fe, so the longitudinal modes and the highest frequency are less sure than the rest.", "The zone's boundary is listed only where a wave doubles the cell.", "A negative frequency is an imaginary one.", "Wavevectors q are in the reciprocal axes of the conventional cell.", "The remaining notes are on the crystal's structure and ground state.", "In our tests on oxides, the gap in r²SCAN with a U missed measured ones by 0.5 eV on average, and was about as often too wide as too narrow.", "r²SCAN+U can choose the wrong magnetic order, or give one to a crystal that really has none."], "caution": "Some of these results are doubtful; see the notes after them.", "values": {"has_imaginary_modes": true, "most_imaginary_frequency_cm-1": -71, "most_imaginary_at": "q = (1, 0, 0)", "highest_frequency_cm-1": 968, "optical_frequencies_at_gamma_cm-1": [46, 48, 73, 83, 96, 114, 134, 155, 157, 158, 161, 164, 201, 204, 214, 218, 223, 224, 239, 266, 284, 290, 291, 297, 327, 328, 335, 365, 458, 474, 482, 486, 503, 512, 522, 529, 540, 851, 966], "frequencies_at_zone_boundary_cm-1": {"q = (1, 0, 0)": [-71, 113, 126, 130, 134, 134, 139, 143, 154, 159, 160, 167, 176, 246, 249, 253, 273, 291, 303, 314, 333, 339, 350, 351, 355, 361, 363, 364, 368, 388, 432, 434, 436, 452, 545, 556, 569, 579, 737, 742, 930, 936], "q = (0, 0, 1)": [-70, 113, 127, 131, 134, 134, 136, 149, 149, 155, 165, 167, 176, 245, 249, 254, 272, 291, 305, 311, 332, 340, 352, 352, 356, 359, 363, 363, 368, 388, 432, 434, 436, 452, 544, 556, 569, 579, 739, 740, 930, 936], "q = (0, 1, 0)": [23, 23, 42, 42, 71, 73, 83, 93, 106, 114, 154, 155, 160, 161, 176, 199, 203, 215, 220, 222, 224, 266, 275, 285, 291, 297, 328, 329, 331, 365, 435, 448, 479, 486, 503, 512, 520, 529, 540, 561, 965, 968], "q = (1/2, 1/2, 1/2)": [30, 74, 76, 88, 114, 120, 136, 153, 162, 164, 179, 188, 196, 204, 239, 249, 269, 272, 278, 288, 289, 323, 328, 332, 335, 350, 365, 395, 396, 410, 425, 425, 435, 473, 480, 482, 502, 505, 740, 744, 895, 906]}, "dispersion_cm-1": {"(ζ, 0, 0)": {"ζ = 0": [0, 0, 0, 48, 51, 73, 83, 114, 134, 142, 155, 158, 161, 164, 201, 204, 214, 218, 223, 224, 239, 255, 266, 284, 290, 291, 320, 327, 335, 365, 434, 458, 474, 482, 486, 503, 512, 522, 540, 744, 851, 966], "ζ = 1/2*": [-69, 95, 103, 104, 121, 161, 163, 169, 172, 175, 189, 210, 210, 214, 239, 244, 245, 253, 261, 267, 281, 298, 299, 306, 317, 344, 349, 373, 391, 393, 398, 409, 441, 469, 486, 533, 542, 553, 696, 756, 880, 913], "ζ = 1": [-71, 113, 126, 130, 134, 134, 139, 143, 154, 159, 160, 167, 176, 246, 249, 253, 273, 291, 303, 314, 333, 339, 350, 351, 355, 361, 363, 364, 368, 388, 432, 434, 436, 452, 545, 556, 569, 579, 737, 742, 930, 936]}, "(0, ζ, 0)": {"ζ = 0": [0, 0, 0, 46, 48, 73, 83, 96, 114, 143, 155, 157, 158, 161, 165, 201, 204, 214, 218, 223, 224, 266, 271, 284, 291, 297, 327, 328, 335, 365, 424, 458, 474, 486, 503, 512, 521, 529, 540, 556, 952, 966], "ζ = 1/2*": [15, 15, 43, 45, 46, 73, 83, 95, 113, 128, 155, 157, 159, 160, 172, 200, 203, 215, 219, 223, 224, 266, 273, 284, 291, 297, 328, 328, 333, 365, 428, 454, 477, 486, 503, 512, 520, 529, 540, 559, 958, 968], "ζ = 1": [23, 23, 42, 42, 71, 73, 83, 93, 106, 114, 154, 155, 160, 161, 176, 199, 203, 215, 220, 222, 224, 266, 275, 285, 291, 297, 328, 329, 331, 365, 435, 448, 479, 486, 503, 512, 520, 529, 540, 561, 965, 968]}, "(0, 0, ζ)": {"ζ = 0": [0, 0, 0, 46, 51, 73, 83, 96, 134, 142, 157, 157, 158, 164, 201, 204, 214, 216, 223, 224, 239, 266, 284, 289, 290, 291, 297, 328, 334, 340, 448, 462, 474, 482, 486, 503, 512, 522, 529, 755, 851, 966], "ζ = 1/2*": [-68, 90, 103, 104, 119, 162, 164, 168, 170, 174, 192, 196, 201, 211, 242, 252, 254, 254, 259, 268, 279, 286, 299, 305, 314, 317, 351, 373, 390, 396, 412, 420, 441, 471, 508, 521, 534, 545, 698, 760, 881, 914], "ζ = 1": [-70, 113, 127, 131, 134, 134, 136, 149, 149, 155, 165, 167, 176, 245, 249, 254, 272, 291, 305, 311, 332, 340, 352, 352, 356, 359, 363, 363, 368, 388, 432, 434, 436, 452, 544, 556, 569, 579, 739, 740, 930, 936]}}, "density_of_states": {"bin_width_cm-1": 50, "percent_of_modes": [1, 5, 9, 14, 9, 12, 12, 7, 7, 6, 6, 1, 0, 1, 3, 1, 0, 2, 3, 0], "percent_imaginary": 1.7}, "mean_frequency_cm-1": null, "zero_point_energy_meV_per_atom": null, "vibrational_entropy_J_per_K_mol_atoms": null, "isochoric_heat_capacity_J_per_K_mol_atoms": null}, "structure": {"cell": {"a": 5.538, "b": 26.069, "c": 5.547}, "sites": [["Ba", "4a", 0, 0, 0], ["Fe", "8c", 0, 0.2254, 0.494], ["Nb", "8c", 0, 0.084, 0.5062], ["O", "4a", 0, 0, 0.497], ["O", "8b", 0.25, 0.25, 0.244], ["O", "8c", 0, 0.1566, 0.4954], ["O", "16e", 0.2488, 0.0764, 0.2439]], "relaxed_in": "r²SCAN+U (U = 2.5 eV on Fe)", "starting_structure": "a calculated one from the Alexandria database"}, "ground_state": {"method": "r²SCAN+U", "program": "our DFT code", "energy_above_hull_meV_per_atom": 107, "magnetic_order": "antiferromagnetic"}, "notes_on_the_results": {"notes": ["For the interpolation, each force constant, apart from the dipoles' part, which is summed by Ewald's method, is shared among its pair's periodic images, with weights that fall as the seventh power of their distance, and the shares are then adjusted to meet Born and Huang's conditions of rotational invariance and zero stress. That leaves the modes at the superlattice's own wavevectors as they were calculated.", "There are imaginary modes at 2 of the 5 wavevectors that were calculated. The lowest calculated mode is 71i cm⁻¹ at the zone-boundary point q = (1, 0, 0). It has 70% of its kinetic energy on Nb, 18% on O and 12% on Fe, and moves the atoms mostly along b. O moves furthest. So the crystal would distort at 0 K, unless zero-point motion prevents it. Heat can make such a structure stable, which harmonic phonons can't show.", "The optical frequencies at Γ are without the shift of the longitudinal modes, which takes none above the highest.", "The sums over the modes don't count as values, since they need every mode to be real. With every imaginary mode, which is 1.7% of all, taken as a real one of the same size, the sums over the zone give a mean frequency of 332 cm⁻¹, a zero-point energy of 61.8 meV per atom, and at 298 K an entropy of 21.2 and a heat capacity of 19.8 J/(K·mol of atoms). The lowest gap in the spectrum runs from 762 to 851 cm⁻¹.", "The forces are those of its calculated antiferromagnetic order at 0 K.", "The dispersion's lines are in the reciprocal axes of the conventional cell, and run from Γ up to the wave that doubles the primitive cell. A point with * is interpolated, which is least sure for the lowest branches, and can make a real mode imaginary, or an imaginary one real. At ζ = 0 the longitudinal modes have their shift for that direction. On a superlattice under 10 Å across, a low mode with * can be off by half or more, as one was in our test of HfVGe.", "The remaining notes are on the crystal's structure and ground state.", "The crystal's structure is within 0.1 Å of space group I4/mmm."]}, "run_times": {"this_property": ["Our DFT code, r²SCAN+U single point, 108 runs (spin-polarised): from 31 s (28 atoms, 60 k-points) to 4.0 min (56 atoms, 30 k-points) on 16 vCPUs, summing to 3.3 h.", "Our DFT code, PBEsol+U single point (28 atoms, 20 k-points, spin-polarised): 24 s on 4 vCPUs (Intel Xeon).", "Our DFT code, PBEsol+U relaxation, 2 runs (28 atoms, spin-polarised): 36 s (100 k-points, 2 steps) and 37 s (20 k-points, 9 steps) on 16 vCPUs (Intel Xeon).", "Our DFT code, PBEsol+U single point with band energies, 2 runs (28 atoms, 100 k-points, spin-polarised): 33 s (bands at 8 k-points) and 77 s (bands at 45 k-points) on 16 vCPUs (Intel Xeon).", "Our DFT code, PBEsol+U DFPT permittivity and Born charges with their ground state (28 atoms, 60 k-points, further k-points of its own for the field's response, spin-polarised): 2.4 min on 16 vCPUs (Intel Xeon).", "phonopy, phonon spectrum and thermal properties from given force constants (14 atoms): 5 s on 4 vCPUs (AMD EPYC).", "phonopy, phonon spectrum and thermal properties from given force constants (14 atoms): 14 s on 1 vCPU (Intel Xeon).", "phonopy, phonon density of states from given force constants (14 atoms): 5 s on 1 vCPU (Intel Xeon).", "phonopy, phonon dispersion from given force constants (14 atoms): 1 s on 1 vCPU (Intel Xeon).", "Together these used 54 vCPU-hours."]}}